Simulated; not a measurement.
{"formula": "Sr3AuI3", "space_group": "P2_1/m", "property": "electric field gradients and quadrupole couplings", "method": {"name": "r²SCAN+rVV10", "program": "dft", "known_error": "In our tests on 74 crystals, 83 quadrupole couplings of various elements lay typically 10% from the measured ones, and within 25% four times in five, though small ones can be far off."}, "notes": ["The gradients are for atoms at rest. Vzz is the tensor's principal value of largest size. A coupling is the size of eQVzz/h, for the isotope's tabulated quadrupole moment Q (Stone, IAEA, INDC(NDS)-0833, 2021). A site's number counts its element's sites in the structure's order. The gradients are calculated with harder PAW data than usual, which can change the gradients at elements other than Au by about a tenth.", "Spin–orbit coupling is left out, which can move the gradients at and beside Au and I. In our tests it moved some heavy elements' by next to nothing, and Bi's in Bi₂Se₃ by over half.", "The remaining notes are on the crystal's structure and ground state.", "The ground state's two gaps alone don't show whether spin–orbit coupling has inverted the bands."], "caution": "The crystal's structure or ground state is in some doubt; see the notes after the results.", "values": {"sites": {"Sr1": {"Vzz_1e21_V_per_m2": -4.14, "asymmetry": 0.02, "isotope": "87Sr", "quadrupole_coupling_size_MHz": 30.5, "highest_NQR_line_MHz": 5.09}, "Sr2": {"Vzz_1e21_V_per_m2": -1.14, "asymmetry": 0.59, "isotope": "87Sr", "quadrupole_coupling_size_MHz": 8.44, "highest_NQR_line_MHz": 1.37}, "Sr3": {"Vzz_1e21_V_per_m2": -1.85, "asymmetry": 0.3, "isotope": "87Sr", "quadrupole_coupling_size_MHz": 13.7, "highest_NQR_line_MHz": 2.26}, "I1": {"Vzz_1e21_V_per_m2": 5.79, "asymmetry": 0.3, "isotope": "127I", "quadrupole_coupling_size_MHz": 96.3, "highest_NQR_line_MHz": 28.4}, "I2": {"Vzz_1e21_V_per_m2": -7.18, "asymmetry": 0.28, "isotope": "127I", "quadrupole_coupling_size_MHz": 120, "highest_NQR_line_MHz": 35.3}, "I3": {"Vzz_1e21_V_per_m2": 2.74, "asymmetry": 0.38, "isotope": "127I", "quadrupole_coupling_size_MHz": 45.6, "highest_NQR_line_MHz": 13.3}}}, "structure": {"cell": {"a": 9.436, "b": 4.552, "c": 13.029, "beta": 93.74}, "sites": [["Sr", "2e", 0.1077, 0.25, 0.3858], ["Sr", "2e", 0.1371, 0.25, 0.8652], ["Sr", "2e", 0.6611, 0.25, 0.3708], ["Au", "2e", 0.1171, 0.25, 0.6243], ["I", "2e", 0.1245, 0.25, 0.1217], ["I", "2e", 0.6078, 0.25, 0.6312], ["I", "2e", 0.6155, 0.25, 0.1176]], "relaxed_in": "r²SCAN+rVV10", "starting_structure": "a calculated one from the Alexandria database"}, "ground_state": {"method": "r²SCAN+rVV10", "program": "dft", "energy_above_hull_meV_per_atom": 33, "magnetic_order": "none"}, "notes_on_the_results": {"notes": ["By Löwdin's projections, Au's d orbitals hold 9.68 electrons, and dxy + dx²−y² − (dxz + dyz)/2 − dz² is −0.01, with z along the axis of Vzz. These counts move charge from anions to cations, so they compare only between sites with like neighbours, and to about 0.03 electron. A positive imbalance makes Vzz more positive, but uneven p orbitals, which aren't counted, often outweigh it.", "At Sr1, Sr2, Sr3, I1, I2 and I3, a coarser mesh of k-points may change the gradient by up to a quarter, or by 0.04 × 10²¹ V/m² where it is small.", "The remaining notes are on the crystal's structure and ground state.", "The ground state's bands, in r²SCAN+rVV10, touch or overlap only slightly, and that functional can close a real gap."]}, "run_times": {"this_property": ["r²SCAN+rVV10 single point with electric field gradients, 2 runs (14 atoms, 800 eV cutoff): 89 s (168 k-points) and 2.0 min (336 k-points) on 16 vCPUs (Intel Xeon).", "r²SCAN+rVV10 single point (14 atoms, 168 k-points): 40 s on 16 vCPUs (Intel Xeon).", "Together these used 67 vCPU-minutes."]}}